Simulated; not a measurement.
{"formula": "BaCa2CdS4", "space_group": "Cmcm", "property": "orbital make-up of the electronic states", "method": {"name": "r²SCAN+rVV10, with Löwdin's projections of the states", "program": "our DFT code", "known_error": "In our tests on 61 crystals, our DFT code and VASP agreed within 0.05 eV on a centre and 1 point on a share nine times in ten, but another choice of orbitals often changes a share by 10 to 60% of itself, and typically moves a centre by 0.1 eV, or by 0.3 for an early metal's d and 0.7 for a metal's p."}, "notes": ["Our DFT code projects the states on free atoms' orbitals, made orthogonal by Löwdin's method, and our own script averages over energy, so counts and shares are approximate.", "A shell's centre is the mean energy of the middle 80% of its filled states, over all its element's atoms, and its marks are the means around their 10% and 90% points. Its count includes its share of the bonds, so a formally empty shell has one too.", "In our tests against measurement (in arXiv:1505.05245 and arXiv:2007.11150), r²SCAN put the d states of Zn and Cd 1.6 to 3.2 eV too high.", "Energies are from the valence-band top, and states are counted down to −17 eV. A shell may have gaps between its marks, so its centre is a mean and needn't be a level. Weight in a distant band can pull a mark far out, and the centre too.", "The shares of the highest filled and the lowest empty state are means over any states that are degenerate with them. Those within 0.3 eV can differ, since a flatter band nearby can outweigh that state.", "The rest of the states lies in shells that aren't named, such as most elements' outer s, or in no orbital, as between the atoms. Most metals' empty p shells aren't projected on, so their neighbours' counts and shares take in part of that weight.", "The empty d shells of Ba and Ca are projected on for the shares, and not for the counts.", "The d shells of Ba and Ca are wide enough to take in part of the neighbours' states, so their weight in the filled states can be too high.", "These states are calculated without spin–orbit coupling, which would split Ba 5p.", "The remaining notes are on the crystal's structure and ground state.", "The gap in r²SCAN+rVV10 is typically 20 to 30% too narrow, by our tests."], "structure": {"cell": {"a": 4.13, "b": 13.89, "c": 14.076}, "sites": [["Ba", "4c", 0, 0.1229, 0.25], ["Ca", "8f", 0, 0.3727, 0.0491], ["Cd", "4c", 0, 0.8517, 0.25], ["S", "4a", 0, 0, 0], ["S", "4c", 0, 0.4532, 0.25], ["S", "8f", 0, 0.2625, 0.6143]], "relaxed_in": "r²SCAN+rVV10", "starting_structure": "a calculated one from the Alexandria database"}, "values": {"filled_shells": {"Ba 5p": {"electrons_per_atom": 6.0, "centre_eV": -12.14, "lower_mark_eV": -13.0, "upper_mark_eV": -11.2}, "Cd 4d": {"electrons_per_atom": 10.0, "centre_eV": -8.0, "lower_mark_eV": -8.5, "upper_mark_eV": -7.6}, "S 3p": {"electrons_per_atom": 5.4, "centre_eV": -1.53, "lower_mark_eV": -3.3, "upper_mark_eV": -0.5}}, "shares_within_0.3_eV_of_the_valence_band_top_percent": {"S 3p": 92, "Ca 3d": 4, "Ba 5d": 1, "Cd 4d": 1, "the rest": 2}, "shares_within_0.3_eV_of_the_conduction_band_bottom_percent": {"Ba 5d": 53, "Ca 3d": 27, "S 3p": 5, "Cd 4d": 1, "the rest": 15}, "shares_of_the_highest_filled_state_percent": {"S 3p": 95, "Ca 3d": 3, "Cd 4d": 1, "the rest": 1}, "shares_of_the_lowest_empty_state_percent": {"Ba 5d": 54, "Ca 3d": 29, "S 3p": 2, "Cd 4d": 1, "the rest": 14}}, "ground_state": {"method": "r²SCAN+rVV10", "program": "our DFT code", "energy_above_hull_meV_per_atom": 65, "magnetic_order": "none"}, "notes_on_the_results": {"notes": ["The highest energy at which Ba 5p holds most of the states is −11.61 eV, with no empty range between that and the next filled states."]}, "run_times": {"this_property": ["Our DFT code, r²SCAN+rVV10 single point with density of states, 2 runs (16 atoms, 147 k-points, 784-point k-mesh for the density of states): 74 to 94 s each on 16 vCPUs (Intel Xeon).", "Of these, the runs added for the analysis of the shells (methods run: r²SCAN+rVV10) used 25 vCPU-minutes.", "Of these, the runs added for the analysis of the band edges (methods run: r²SCAN+rVV10) used 20 vCPU-minutes.", "A calculation may also rest on runs that weren't added for it."]}}